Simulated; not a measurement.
{"formula": "AlGe", "space_group": "Cmc2_1", "property": "optical response and colour of a metal", "method": {"name": "r²SCAN", "program": "dft", "known_error": "In our tests on 21 metals, its reflectance near 633 nm missed the measured one by 4 percentage points in the median, but by 19 to 28 in copper, TiN and AuAl₂, and in an earlier test by 38 in VN."}, "notes": ["The spectrum is that of independent particles, without local fields or spin–orbit coupling. The free electrons' damping isn't calculated, but taken as 0.1 eV. The transitions between bands are smeared by 0.1 eV, and their lifetimes, which would smooth peaks and dips, are left out.", "A reflectance is a flat surface's at normal incidence, and the colour is that of its mirror reflection in daylight. They and ε are means over polarisations. The film is free-standing and has that mean ε, and the sunlight is AM1.5G. The sphere is far smaller than the wavelength, and a value for a range is a mean over photon energy. The dip is the lowest clear local minimum from 390 to 750 nm, and its place is only rough.", "The lowest plasmon is taken as the first energy at which ε₁ rises through zero with an ε₂ under 2, or under 5 if that zero is sharp. The strongest peak of energy loss can lie far higher. Over 8 eV ε₁ often grazes zero, so the plasmon can be many eV wide, and another zero could have counted. Its energy hasn't been tested against measurement."], "caution": "Some of these results are doubtful; see the notes after them.", "values": {"unscreened_plasma_energy_of_free_electrons_eV": 5.4, "least_unscreened_plasma_energy_over_polarisations_eV": 1.55, "polarisation_of_plasmon_and_onset": "along a", "lowest_plasmon_eV": 15.18, "interband_onset_eV": null, "reflectance_percent": {"450 nm": 47, "550 nm": 45, "633 nm": 52, "650 nm": 53}, "permittivity_at_633_nm": {"ε1": 12, "ε2": 9.0}, "dip_in_reflectance": {"wavelength_nm": 500, "reflectance_percent": 42}, "interband_ε2": {"0.5 eV": 6.9, "0.75 eV": 3.9, "1 eV": 2.8, "1.25 eV": 1.7, "1.5 eV": 3.9, "2 eV": 9.0, "3 eV": 24, "5 eV": 9.6}, "colour_CIELAB": {"L*": 73, "a*": 7, "b*": -2, "C*": 7}, "sunlight_absorbed_by_an_opaque_piece_percent": 47, "daylight_through_a_10_nm_film_percent": 35, "width_of_hyperbolic_range_eV": 1.51, "absorption_of_a_small_sphere_in_water_um2_per_um3": {"400 to 700 nm": 9.2, "700 to 1350 nm": 1.2}, "mean_interband_ε2_from_800_to_2500_nm": 3.3}, "structure": {"cell": {"a": 3.004, "b": 7.944, "c": 7.234}, "sites": [["Al", "4a", 0, 0.1482, 0], ["Ge", "4a", 0, 0.1299, 0.343]], "relaxed_in": "r²SCAN", "starting_structure": "a calculated one from the Alexandria database"}, "ground_state": {"method": "r²SCAN", "program": "dft", "energy_above_hull_meV_per_atom": 70, "magnetic_order": "none"}, "notes_on_the_results": {"notes": ["The free electrons' plasma energy is 5.40 eV (9.1 along a, 1.6 along b and 1.7 along c). The plasmon is given for light polarised along a, where the crystal conducts best. That polarisation's ε₁ first rises through zero at 2.35 eV, but with an ε₂ of 8.0 that is too damped to count as a plasmon. The lowest zero that is sharp, or has little loss, is the plasmon at 15.18 eV.", "Up to 8 eV, the mean ε₂ of the transitions between bands has a local peak of 36 at 3.3 eV. For light polarised along a, the ε₂ of the transitions between bands is already over 1 at 0.3 eV, the lowest energy that is looked at, so no onset is given. A clear window, in which it stays under 1 just above the plasmon, is looked for only where the plasmon lies under 5 eV.", "At 633 nm, by axis, ε is −7.1 + 6.2i along a, 21 + 7.1i along b and 21 + 14i along c. Depending on the polarisation, it reflects 66% along a, 43% along b and 46% along c, a contrast of 23 points.", "Between 0.5 and 5 eV, a small sphere of it in water absorbs with its most prominent peak at 2.20 eV, where its cross-section for each volume is 13 μm² per μm³ and ε is −3.0 + 7.4i for the polarisation that absorbs most. By 5 eV that cross-section has risen further, to 47. The sphere's plasmon needs ε₁ near −3.5 and a small ε₂.", "From 0.47 eV to 1.98 eV the crystal is hyperbolic: ε₁ is negative for one polarisation and positive for another, and in both larger in size than ε₂. The loss matters least at 1.28 eV, where ε is −41 + 6.7i along a, 19 + 1.5i along b and 18 + 1.3i along c. Its lower end is set by the positive ε₁, and just beyond it ε is 4.7 + 5.0i along b. Its upper end is set by the negative ε₁, and just beyond it ε is −6.4 + 6.6i along a.", "Its free electrons move almost only along one direction. Such a metal often opens a gap by a Peierls distortion, which needs a larger cell or less symmetry than the relaxation allows."]}, "run_times": {"this_property": ["r²SCAN single point with independent-particle optics (4 atoms, 648 k-points, 44 bands, k·p interpolation between the k-points): 56 s on 4 vCPUs (AMD EPYC)."]}}